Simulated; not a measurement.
{"title": "The residual resistivity of amorphous W54N36O10", "composition, at.%": {"W": 54.3, "N": 35.7, "O": 10.0}, "series": ["The residual resistivity of amorphous W–N–O with W:N about 3:2", "The residual resistivity of amorphous W–N–O with about 10 at.% O"], "method": "The Kubo–Greenwood formula, summed by our own script on the levels and velocities of plane-wave PAW DFT in VASP 6.6.1, in r²SCAN, PBEsol and LDA, all on structures that PBEsol relaxed at 520 eV on 2×2×2 k-points. Each method has one self-consistent run on each cell, on 8 other inequivalent k-points, at 400 eV, with a Gaussian smearing of 0.1 eV and the PBE PAW datasets N, O and W. The runs have no spin, and no moments were tried. A periodic cell conducts perfectly by itself, so each one's conductivity, as a mean over directions, was summed with an added scattering rate η of 0.1 to 0.5 eV (a Lorentzian's half width), and fitted to 1/(ρ + aη) + cη. The result is the cells' mean ρ, and the extrapolation is our own. The atoms are at rest, so it leaves out phonons, as well as grain boundaries, surfaces, spin–orbit coupling and localisation beyond the cell.", "structures found by": "Three glasses of 140 atoms in a cube were quenched on the learned potential PET-MAD-XS, which has no spin, with every mass set to 40 u. Each random packing was held at 4200 K for 4 ps, cooled to 1260 K at a fixed volume, in 20 ps, and then further at zero pressure. The learned potential PET-MAD relaxed its atoms, and PBEsol then relaxed those and its volume. That is a far faster quench than any real one, and a deposited film may be less dense, differently ordered, partly crystalline or of several phases.", "our tests": "We haven't tested the size of the glass's cell, or the speed of its quench.", "lab check": "This method missed its lab check on glasses. r²SCAN (or PBEsol, for one with moments) was off by a factor of 1.5 on average, where our limit for passing is 1.35, against the measured resistivities of 14 amorphous alloys of transition metals with Si, Al or N. It was too low for 12 of them, and sevenfold too low for the richest in Si. It also put two of Ti with Si in the wrong order, among three pairs that differ only in composition. All were of two elements, only one had N, and none had Cu, Ru, Rh, Ir, B, C, O or two transition metals.", "results": {"r²SCAN": {"the residual resistivity, in µΩ·cm": 287, "the same from each cell alone, µΩ·cm": [267, 289, 306], "the same from η of 0.2 to 0.6 eV, µΩ·cm": 283, "states at the Fermi level, per eV and atom": 0.38}, "PBEsol": {"the residual resistivity, in µΩ·cm": 263, "the same from each cell alone, µΩ·cm": [242, 268, 280], "the same from η of 0.2 to 0.6 eV, µΩ·cm": 260, "states at the Fermi level, per eV and atom": 0.42}, "LDA": {"the residual resistivity, in µΩ·cm": 260, "the same from each cell alone, µΩ·cm": [240, 265, 276], "the same from η of 0.2 to 0.6 eV, µΩ·cm": 257, "states at the Fermi level, per eV and atom": 0.42}}, "the methods' range, as % of their mean": 10, "each element's rough share of the states at the Fermi level within the atoms' spheres, in r²SCAN, %": {"W": 90, "N": 8, "O": 2}, "the relaxed cells, in PBEsol": {"density, g/cm³": 14.1, "shortest and typical distance from an atom of the first element to the nearest of the second, Å": {"O–O": [2.37, 2.83], "O–N": [2.25, 2.57], "O–W": [1.86, 1.98], "N–N": [2.44, 2.65], "N–W": [1.83, 1.99], "W–W": [2.45, 2.67]}}, "the first cell": {"vectors, Å": [[11.988, 0.0, 0.0], [0.0, 11.988, 0.0], [0.0, 0.0, 11.988]], "atoms, Å": [["N", 7.53, 2.54, 10.81], ["N", 10.8, 1.41, 3.79], ["N", 5.2, 7.74, 11.21], ["N", 1.54, 6.65, 2.5], ["N", 11.9, 8.03, 7.11], ["N", 10.22, 8.6, 5.18], ["N", 11.46, 11.32, 1.13], ["N", 9.44, 8.36, 8.29], ["N", 9.12, 11.1, 6.53], ["N", 4.06, 3.72, 8.9], ["N", 7.89, 0.94, 8.21], ["N", 5.23, 2.31, 6.21], ["N", 6.86, 6.97, 8.62], ["N", 9.45, 11.34, 10.5], ["N", 6.92, 9.35, 4.89], ["N", 5.37, 9.85, 1.1], ["N", 0.77, 4.27, 1.86], ["N", 8.21, 3.58, 1.83], ["N", 4.3, 7.51, 1.75], ["N", 3.84, 0.71, 8.17], ["N", 1.49, 1.67, 1.77], ["N", 7.55, 4.3, 7.01], ["N", 2.66, 9.96, 2.18], ["N", 4.12, 3.25, 11.71], ["N", 3.66, 11.33, 5.75], ["N", 1.96, 11.5, 0.15], ["N", 1.36, 5.66, 6.35], ["N", 1.21, 5.06, 8.74], ["N", 4.97, 2.63, 3.42], ["N", 1.48, 8.43, 4.69], ["N", 2.41, 6.44, 11.01], ["N", 10.13, 3.47, 6.7], ["N", 5.61, 1.24, 9.89], ["N", 7.21, 6.38, 2.2], ["N", 10.98, 1.48, 11.5], ["N", 0.96, 3.0, 11.25], ["N", 1.46, 2.14, 6.95], ["N", 1.24, 2.05, 4.47], ["N", 2.12, 8.99, 11.15], ["N", 10.43, 5.85, 8.37], ["N", 10.39, 1.99, 8.84], ["N", 9.1, 6.58, 11.12], ["N", 7.03, 10.53, 9.63], ["N", 4.22, 9.74, 9.21], ["N", 3.98, 8.23, 6.32], ["N", 3.97, 6.43, 8.88], ["N", 9.96, 6.15, 2.12], ["N", 11.08, 5.72, 5.42], ["N", 9.02, 4.11, 9.36], ["N", 6.14, 11.55, 6.57], ["O", 11.43, 9.27, 11.04], ["O", 6.27, 4.47, 4.53], ["O", 2.02, 9.72, 7.17], ["O", 6.15, 8.93, 7.36], ["O", 1.99, 7.85, 8.7], ["O", 9.59, 4.15, 11.8], ["O", 8.33, 6.77, 6.06], ["O", 5.82, 6.89, 4.5], ["O", 8.63, 4.23, 4.41], ["O", 6.64, 5.17, 10.95], ["O", 4.38, 9.34, 3.95], ["O", 11.63, 9.5, 2.82], ["O", 11.04, 10.57, 8.64], ["O", 1.36, 11.18, 4.04], ["W", 8.3, 9.89, 11.29], ["W", 10.71, 0.11, 5.57], ["W", 11.41, 3.6, 0.47], ["W", 4.74, 1.23, 11.65], ["W", 7.14, 3.01, 3.39], ["W", 3.38, 2.5, 7.2], ["W", 7.37, 5.1, 8.99], ["W", 8.56, 9.87, 2.01], ["W", 2.83, 6.41, 0.91], ["W", 10.54, 11.47, 2.92], ["W", 1.81, 3.8, 5.41], ["W", 0.83, 6.47, 4.48], ["W", 7.28, 2.01, 0.72], ["W", 2.99, 5.15, 7.62], ["W", 8.79, 10.03, 4.66], ["W", 5.09, 6.02, 2.76], ["W", 5.21, 0.61, 5.06], ["W", 10.22, 5.07, 3.74], ["W", 10.39, 5.35, 10.27], ["W", 1.72, 0.52, 5.65], ["W", 2.77, 2.96, 10.17], ["W", 1.97, 7.73, 6.61], ["W", 5.73, 3.3, 10.36], ["W", 0.65, 7.65, 11.32], ["W", 3.52, 7.97, 10.13], ["W", 0.25, 6.9, 8.73], ["W", 7.93, 0.55, 6.09], ["W", 11.88, 6.2, 1.38], ["W", 4.4, 3.83, 5.01], ["W", 10.86, 9.31, 0.98], ["W", 3.38, 11.19, 3.69], ["W", 3.88, 11.08, 0.94], ["W", 5.22, 9.84, 5.83], ["W", 5.12, 7.11, 7.57], ["W", 3.51, 10.86, 7.76], ["W", 9.65, 2.2, 2.27], ["W", 6.21, 8.08, 1.07], ["W", 1.1, 5.0, 10.75], ["W", 7.8, 0.4, 3.32], ["W", 7.46, 7.86, 3.56], ["W", 9.55, 2.45, 5.07], ["W", 10.41, 9.67, 6.93], ["W", 3.88, 6.43, 5.15], ["W", 2.86, 10.64, 10.58], ["W", 4.87, 3.63, 1.61], ["W", 6.09, 10.24, 3.13], ["W", 6.74, 5.71, 5.99], ["W", 1.33, 11.76, 1.99], ["W", 10.24, 7.87, 3.26], ["W", 6.77, 11.4, 0.77], ["W", 8.56, 2.81, 7.84], ["W", 11.96, 3.17, 3.35], ["W", 1.03, 0.98, 11.18], ["W", 10.19, 6.96, 6.74], ["W", 2.33, 3.31, 0.83], ["W", 5.56, 9.77, 10.85], ["W", 0.6, 10.98, 7.48], ["W", 10.99, 0.29, 9.66], ["W", 5.62, 3.8, 7.64], ["W", 7.02, 4.88, 0.93], ["W", 9.5, 2.51, 10.53], ["W", 2.89, 2.05, 3.28], ["W", 2.82, 8.12, 3.05], ["W", 1.84, 0.82, 8.77], ["W", 7.67, 0.47, 10.27], ["W", 10.06, 8.08, 10.23], ["W", 9.62, 0.17, 0.48], ["W", 7.62, 8.84, 8.74], ["W", 11.67, 4.75, 7.16], ["W", 11.91, 9.83, 4.79], ["W", 7.2, 7.32, 10.72], ["W", 11.51, 2.0, 7.22], ["W", 2.53, 4.87, 3.04], ["W", 8.81, 7.35, 0.97], ["W", 5.89, 1.16, 7.92], ["W", 5.28, 0.9, 2.43]]}, "run_times": ["melting and quenching, on the learned potential PET-MAD-XS, 3 runs (140 atoms): 685 to 723 s each on 4 vCPUs (Intel Xeon).", "relaxations with the learned potential PET-MAD, and not DFT, 3 runs (140 atoms): 24 to 42 s each on 4 vCPUs (AMD EPYC, Intel Xeon).", "PBEsol relaxation, in VASP, 6 runs (140 atoms): 249 to 2,227 s each on 32 vCPUs (AMD EPYC, Intel Xeon).", "r²SCAN single point with optical matrix elements, in VASP, 3 runs (140 atoms): 883 to 1,226 s each on 32 vCPUs (AMD EPYC, Intel Xeon).", "PBEsol single point with optical matrix elements, in VASP, 3 runs (140 atoms): 485 to 855 s each on 32 vCPUs (AMD EPYC).", "LDA single point with optical matrix elements, in VASP, 3 runs (140 atoms): 637 to 801 s each on 32 vCPUs (AMD EPYC)."]}